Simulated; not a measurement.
{"formula": "SiC", "space_group": "R3m", "property": "point defect", "of": {"defect": "interstitial Li"}, "method": {"name": "HSE06 supercell at one k-point, with the atoms held where r²SCAN left them after a search in PBEsol, and corrected for its size", "program": "VASP 6.6.1, with our DFT code for the band gap and the permittivities, and pydefect 0.10.1 for the correction", "known_error": "This sort of defect wasn't checked systematically, but donors' levels deeper than 0.1 eV were 0.3 eV from measured ones on average, and anion vacancies' 0.5 eV."}, "notes": ["Charges from +1 to −1 were calculated, in a supercell of 120 atoms whose images lie 10.7 Å apart. There, at one mean-value k-point, away from Γ, VASP relaxed eight defect structures with PBEsol, and then, with r²SCAN, the best at each charge that the defect held. A relaxation stops, often at its first step in the second functional, once it is predicted to gain under 4 meV more in the first or 8 meV in the second, and that gain is counted. One that runs out of steps may have up to 50 meV left. The size correction (after Kumagai and Oba) uses a static permittivity of 9.8 to 10.3 by axis.", "Only its likeliest places were calculated, so a lower one may have been missed. Only the nearest neighbours are listed, so longer bonds may be left out.", "The remaining notes are on the crystal's structure and ground state.", "The gap in r²SCAN is typically 20 to 30% too narrow, by our tests."], "caution": "Some of these results are doubtful; see the notes after them.", "values": {"host_band_gap_eV": 2.85, "stable_charges": [1, 0], "transition_levels": [{"charges": "+1/0", "above_valence_band_eV": 2.81, "below_conduction_band_eV": 0.05, "kind": "shallow donor"}]}, "structure": {"cell": {"a": 3.078, "c": 37.775}, "sites": [["Si", "3a", 0, 0, 0], ["Si", "3a", 0, 0, 0.1334], ["Si", "3a", 0, 0, 0.2668], ["Si", "3a", 0, 0, 0.5334], ["Si", "3a", 0, 0, 0.7334], ["C", "3a", 0, 0, 0.05], ["C", "3a", 0, 0, 0.1833], ["C", "3a", 0, 0, 0.3167], ["C", "3a", 0, 0, 0.5835], ["C", "3a", 0, 0, 0.7835]], "relaxed_in": "r²SCAN", "starting_structure": "a calculated one from the Materials Project"}, "ground_state": {"method": "r²SCAN", "program": "our DFT code", "energy_above_hull_meV_per_atom": 0, "magnetic_order": "none"}, "notes_on_the_results": {"notes": ["VASP then ran HSE06 on two of the defect's structures and on the perfect cell, with the atoms held. Those are the states that were stable in r²SCAN or might become so, and the hybrid hasn't tested any other charge. The valence-band top is the perfect cell's highest level, moved by r²SCAN's step from its k-point to the true top, and the gap of 2.9 eV is HSE06's by our DFT code.", "As the Fermi level rises through the gap, the defect's charge goes from +1 to 0. (+1/0) is shallow: no deeper state of its electron was found, and a hydrogen-like model with a calculated band mass of 0.36 free-electron masses binds it by roughly 0.049 eV. No negative state was found to be stable in the gap.", "Counting from the valence-band top, the study from r²SCAN's energies, in the same gap, has (+1/0) shallow, about 0.049 eV from the conduction-band bottom by a hydrogen-like model.", "At a charge of +1, it has 4 C at 1.89 Å and 6 Si at 2.26 Å.", "In HSE06 some of the charge is in a band at a charge of 0, so that state is left out.", "These further numbers aren't settled. A state at a charge of 0 isn't counted, since some of the charge is in a band. If it is counted, then by HSE06's own states, at +1 and 0, (+1/0) lies 0.06 eV inside the conduction band. The energy of so spread an electron depends on the cell. At its one k-point, the perfect crystal's lowest empty level lies 0.35 eV above the conduction-band bottom, and the electron gains up to 0.11 eV by exchange with itself.", "A shallow level's depth isn't the hybrid's own, since the model takes its mass and permittivity from the study in r²SCAN. HSE06 often makes so wide a gap too narrow, by a few tenths of an eV or, in the widest, by over 2 eV, so levels may lie further from one edge or both than is given, and one just inside the true gap may be missed.", "The remaining notes are on the crystal's structure and ground state.", "Another structure of this formula is level with the crystal within the error of its estimate. The estimate rests on a stored DFT result in VASP's r²SCAN, shifted by a fit to the scale of our DFT code's r²SCAN. Only the shift depends on a structure that a learned potential relaxed."]}, "run_times": {"this_property": ["Our DFT code, r²SCAN single point (10 atoms, 121 k-points): 5 s on 4 vCPUs (AMD EPYC).", "Our DFT code, HSE06 single point with band energies (10 atoms, 121 k-points, bands at 2 k-points): 2.6 min on 16 vCPUs (AMD EPYC).", "Our DFT code, r²SCAN single point with band energies (10 atoms, 200 k-points, bands at 4 k-points): 7 s on 4 vCPUs (AMD EPYC).", "Our DFT code, r²SCAN DFPT Γ-point phonons, permittivity and Born charges with their ground state (10 atoms, 121 k-points, 256-point k-mesh for the density and further k-points of its own for the field's response): 18 s on 16 vCPUs (AMD EPYC).", "pydefect, finite-size charge corrections, 9 runs: 2 to 3 s each on 4 vCPUs, summing to 20 s.", "Its runs, timed or not, include those on the perfect crystal, and the semilocal search for the defect's structures."]}}